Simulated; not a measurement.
{"formula": "Rh3Pd2B2", "space_group": "C2/m", "property": "Bader charges", "method": {"name": "r²SCAN, with Bader's analysis of the density", "program": "our DFT code", "known_error": "In our tests on over 100 crystals, our DFT code's and VASP's mean charges of an element differed by 0.01 e in the median, and by about 0.3 e at most, in perchlorates, where our DFT code's match a calculation with all the electrons."}, "notes": ["A Bader charge is not an oxidation state: in a salt it's usually smaller, and in an alloy it also counts how the atoms share the space.", "Our own script averages the atoms' charges, and gives any maximum of the density on a bond between two like atoms of a non-metal or metalloid to those atoms.", "Electrons between the atoms, as in an electride, count as an atom's unless the density has a maximum there."], "caution": "The crystal's structure or ground state is in some doubt; see the notes after the results.", "values": {"mean_charges_e": {"Rh": -0.11, "Pd": -0.06, "B": 0.23}, "mean_basin_volumes_Å3": {"Rh": 14.2, "Pd": 14.7, "B": 6.4}}, "structure": {"cell": {"a": 9.049, "b": 2.842, "c": 7.044, "beta": 110.8}, "sites": [["Rh", "2a", 0, 0, 0], ["Rh", "4i", 0.1112, 0, 0.4171], ["Pd", "4i", 0.3245, 0, 0.2026], ["B", "4i", 0.3507, 0, 0.7738]], "relaxed_in": "r²SCAN", "starting_structure": "a calculated one from the Alexandria database"}, "ground_state": {"method": "r²SCAN", "program": "our DFT code", "energy_above_hull_meV_per_atom": 64, "magnetic_order": "ferromagnetic", "kind_of_order_is_decided_in_this_method": false}, "notes_on_the_results": {"notes": ["The remaining notes are on the crystal's structure and ground state.", "The magnetic order is undecided, since the lowest states are too close to rank with confidence. DFT often gives a metal weak moments that the real one lacks, so this one's may not be real."]}, "run_times": {"this_property": ["Our DFT code, r²SCAN single point with Bader charges (7 atoms, 1,152 k-points, spin-polarised): 44 s on 16 vCPUs (AMD EPYC)."]}}